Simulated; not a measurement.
{"formula": "NiPd3Te2", "space_group": "Ibam", "property": "plasma frequency and Fermi velocity", "method": {"name": "r²SCAN", "program": "The DFT code and BoltzTraP2 26.3.1", "known_error": "In our tests on 28 metals, its plasma frequencies missed the measured ones by 13% in the median and were mostly too high, most of all in the magnets Fe and FeSn, at 1.7 and 2.6 times the measured."}, "notes": ["BoltzTraP2 interpolated the bands from 1173 irreducible k-points. The sums over the Fermi surface are at 300 K, without spin–orbit coupling. The plasma frequency is Drude's, unscreened. All electrons are taken to have one mean free path λ, which isn't calculated. Correlations that make electrons heavier are left out."], "structure": {"cell": {"a": 6.116, "b": 12.403, "c": 5.71}, "sites": [["Ni", "4a", 0, 0, 0.25], ["Pd", "4b", 0.5, 0, 0.25], ["Pd", "8j", 0.2171, 0.145, 0], ["Te", "8j", 0.2304, 0.8643, 0]], "relaxed_in": "r²SCAN", "starting_structure": "a calculated one from the Alexandria database"}, "values": {"plasma_frequency_eV": 4.4, "rms_fermi_velocity_1e5_m_per_s": 4.61, "resistivity_times_mean_free_path_1e-16_ohm_m2": 12.2, "lowest_plasma_frequency_eV": 3.34, "highest_plasma_frequency_eV": 5.14, "resistivity_times_mean_free_path_along_best_axis_1e-16_ohm_m2": 9.21, "resistivity_times_mean_free_path_along_worst_axis_1e-16_ohm_m2": 19.4}, "ground_state": {"method": "r²SCAN", "program": "dft", "energy_above_hull_meV_per_atom": 115, "magnetic_order": "none"}, "notes_on_the_results": {"notes": ["The plasma frequency is 5.14 eV along c, 4.54 along a and 3.34 along b, with a root mean square of 4.40. On their own k-mesh, these sums have 0.63 states per eV and atom at the Fermi level.", "The resistivity times λ is 9.21 × 10⁻¹⁶ Ω m² along c, 11.8 along a and 19.4 along b, with a harmonic mean of 12.2."]}, "run_times": {"this_property": ["r²SCAN single point with band energies, 8 runs (12 atoms, 240 k-points): from 12 s (bands at 171 k-points) to 48 s (bands at 320 k-points) on 16 vCPUs, summing to 3.5 min.", "BoltzTraP2, band interpolation and Boltzmann transport, 4 runs (12 atoms, 7 bands): from 4 s (65 irreducible k-points) to 14 s (1,173 irreducible k-points) on 4 vCPUs (AMD EPYC), summing to 26 s.", "Together these used 59 vCPU-minutes."]}}